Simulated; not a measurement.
{"formula": "MgBeH4", "space_group": "I4_1/amd", "property": "refractive index and optical absorption", "method": {"name": "r²SCAN by independent particles, moved to HSE06's gap, without excitons, local fields, phonons or spin–orbit coupling", "program": "dft", "known_error": "In our tests on 54 crystals with direct gaps over 1.2 eV, it missed the refractive index measured below the gap by 3% on average, while Abbe numbers were about a quarter too high, and absorption near the edge was often only half the measured."}, "notes": ["Coordinates of k are in the reciprocal axes of the conventional cell.", "The remaining notes are on the crystal's structure and ground state.", "The gap in r²SCAN is typically 20 to 30% too narrow, by our tests."], "caution": "The crystal's structure or ground state is in some doubt; see the notes after the results.", "values": {"refractive_index_at_long_wavelengths": 1.86, "electronic_permittivity": 3.46, "refractive_index_at_589_nm": 1.9, "refractive_index_at_589_nm_by_polarisation": {"across c": 1.88, "along c": 1.95}, "birefringence_at_long_wavelengths": 0.062, "birefringence_at_589_nm": 0.067, "abbe_number": 29, "onset_of_direct_absorption_at_1_per_μm_eV": 5.79, "onset_above_band_gap_eV": 0.72, "onset_of_direct_absorption_at_10_per_μm_eV": 6.16, "direct_absorption_at_589_nm_per_μm": 0, "efficiency_of_an_ideal_solar_cell_0.5_μm_thick_by_direct_absorption_percent": 0.0}, "structure": {"origin_choice": 2, "cell": {"a": 6.111, "c": 5.27}, "sites": [["Mg", "4a", 0, 0.75, 0.125], ["Be", "4b", 0, 0.25, 0.375], ["H", "16h", 0, 0.0688, 0.2033]], "relaxed_in": "r²SCAN", "starting_structure": "a calculated one from the Alexandria database"}, "ground_state": {"method": "r²SCAN", "program": "dft", "energy_above_hull_meV_per_atom": 7, "magnetic_order": "none"}, "notes_on_the_results": {"notes": ["Every transition is moved up by 0.53 eV, which makes the least direct gap 5.76 eV, as in HSE06. The band gap in HSE06 is 5.07 eV, and without phonons nothing is absorbed between the two.", "The transition across r²SCAN's least direct gap, at a point near k = (0.22, 0.22, 0), is allowed: its Kane energy 2|p|²/m is 1.29 eV, as a mean over polarisations (0.00 across c and 3.9 along c).", "Some polarisation reaches 1 per μm at 5.76 eV, and at 6.00 eV all of them do, a spread of 0.24 eV. By axis, it is first reached at 6.00 eV across c and 5.76 eV along c.", "Up to 13 eV, the mean ε₂, smoothed by 0.1 eV, has peaks of 9.1 at 7.1 eV and 7.4 at 8.3 eV.", "The onsets share the error of HSE06's gap. In our tests on crystals other than halides to which it gave 4 to 6 eV, HSE06 missed 14 measured band gaps by 0.4 eV on average, nearly always too narrow, and 28 edges of absorption by as much, either way.", "The remaining notes are on the crystal's structure and ground state.", "The crystal lies 7 meV per atom above another structure of this formula, one from our own calculations in space group Pnma."]}, "run_times": {"this_property": ["HSE06 single point with band energies (12 atoms, 45 k-points, bands at 4 k-points): 7 s on 16 vCPUs (Intel Xeon).", "r²SCAN single point with independent-particle optics (12 atoms, 192 k-points, 43 bands, k·p interpolation between the k-points): 27 s on 4 vCPUs (Intel Xeon).", "r²SCAN single point with independent-particle optics (12 atoms, 192 k-points, 1 k-point for the optics, 19 empty bands): 11 s on 4 vCPUs (Intel Xeon).", "Together these used 4.4 vCPU-minutes."]}}